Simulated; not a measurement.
{"property": "formation energy and charge levels of a defect in a 2D semiconductor or insulator", "host": "monolayer SnSe₂ (1T)", "formula": "SnSe2", "defect": "Cu on a site of Se", "symbol": "Cu_Se", "series": ["Atoms on a site of Se, in monolayer SnSe₂, with what is put in changing", "Monolayers with Cu on the site of an anion, with the host changing"], "method": "Plane-wave PAW DFT in our DFT code, on a free-standing monolayer that repeats only in its plane, with no symmetry and no vibrations. r²SCAN+rVV10 made 81 rough relaxations in a cell of 36 sites at one k-point, from different sites, remade bonds, random moves and net spins, and from the lowest neutral shapes among 120 relaxations in a learned potential. The search had no starts from the learned potential PET-MAD. In 3,051 other cases its starts gave a neutral form over 0.1 eV (4% of a typical gap) below the other first starts' in 1.0%, and such a form of another defect in 2.4%. That test covered only neutral states. r²SCAN+rVV10 relaxed the lowest few at each charge in the main cell of 108 sites at Γ, and HSE06, which has no dispersion here, relaxed the lowest few of those, and each charge's shape at the next. r²SCAN+rVV10 also tried HSE06's lowest. rev-vdW-DF2 relaxed only r²SCAN+rVV10's lowest, or failing that HSE06's. Each of these three functionals has its own lattice, which is held. Forces were brought under 0.025 eV/Å. The charges from −2 to +2 were tried. The screened hybrid is a single point on HSE06's structure. It is r²SCAN with a share of exact exchange that follows the sheet's calculated screening, from 10% at short range to 100% at long range. Spin–orbit coupling is only in the values that name it, which are single points with any moment along the normal. Each listed charge's lowest state in the main cell was tested by our DFT code's search for lower electronic states. A charged cell is corrected to a lone defect by our own form of the dielectric-slab correction (after Komsa and others, Phys. Rev. X 4, 031044), with r²SCAN+rVV10's static polarisabilities and the far atoms' potentials.", "lab_check_and_known_error": "This kind missed its lab check for levels, sites and ionisation energies, and passed it for the type of doping. The levels were measured by tunnelling in Mo and W dichalcogenides on substrates, while these sheets are free, and are themselves uncertain by 0.1 to 0.35 eV. With spin–orbit shifts added, HSE06's one-electron levels missed 21 measured depths by 0.30 eV on average (14% of the gap, against a mark of 10%), mostly by being shallower, and ordered 87% of clearly different pairs rightly. Its charge transition levels missed 12 by 0.29 eV (15%), the screened hybrid's by 0.27 (14%), and both ordered only 55% rightly. HSE06 had the measured type of doping in 24 of 26 cases, and the site, shape or spin in 10 of 14, some of them measured on thicker crystals, and two hosts' ionisation energies missed by 3% on average. Before doubtful measurements were set aside those were 25 of 29, 10 of 15 and, for three hosts, 6%. No formation energy was checked against a measurement. In r²SCAN+rVV10, and mostly in Mo and W dichalcogenides, a cell about twice as large moved formation energies and levels by 0.02 eV on average (under 1% of the mean energy or gap), though a shallow carrier's can move by 0.2. In that functional VASP repeated 49 formation energies to 0.02 eV on average (0.7% of their mean size), and 99 levels to under 0.01 eV (0.3% of the gap). In 59 cases from across this kind, a search with three times the starts found an HSE06 state that was over 0.1 eV lower (4% of a typical gap) at 10 of 195 charges, by up to 0.85 eV, though at none in a Mo or W dichalcogenide.", "definitions": "A defect counts as named while its guests stay near their sites and no other atom leaves its own by most of a bond. Other defects of the same atoms, such as swaps, weren't searched in full. Charge transition levels are thermodynamic, between the lowest shapes and spins found at each charge, and include the weakly screened energy of charging a sheet in vacuum. Of the band gaps, only the screened hybrid's and G₀W₀'s have that energy too, so a level just beyond another method's edge (a negative depth) can be inside a free sheet's gap. The screened hybrid's depths can be a few tenths of an eV too large, as its gap is mostly wider than G₀W₀'s and lacks spin–orbit coupling. A substrate or a dielectric would narrow the gap, and make donors and acceptors shallower. A carrier spreads over the cell if its mean weight on the outer half of the atoms is over 60% of that on all. A charge that is only such a carrier isn't counted, and a method that doesn't hold a charge has no value for its levels. A defect that is positive at mid-gap acts as a donor, and one that is negative as an acceptor, while a neutral one may still be a deep trap. There two charges are given where a level lies within 0.1 eV, and a neutral defect's spread carrier counts as given up. The screening length is 2π times the in-plane polarisability. One-electron levels are Kohn–Sham eigenvalues above that method's valence band, aligned by the far atoms with no charge correction. They're among the ten bands on either side of the last filled one, less those that spread over the cell. Without spin or spin–orbit coupling each holds two electrons. HSE06's solid reservoirs have r²SCAN+rVV10's cells, which are scaled to its own minimum unless they hold layers, chains or molecules. In a limit that is rich in one of the host's elements, the monolayer sets the other's, and no further compound is considered. A method in which the monolayer is unstable against its elements has no such limits. Heights count from the bent sheet, and nearest atoms are in Å from the defect's middle, with z along the normal. Moments are Hirshfeld's. A small v is a vacancy.", "notes": ["In HSE06 and r²SCAN+rVV10 neutral Cu_Se is metastable, since the same atoms are lower as another defect, which is described at the end. No barrier between them was calculated, and no other neutral value is of that form.", "Cu_Se(-1) is counted, in r²SCAN+rVV10 and the runs that start from it, with another shape. There: One Cu lies 0.27 Å inwards and 0.67 Å sideways from a site of Se, with 1 Se at 2.43 Å and 3 Sn at 2.62, 2.65 and 2.71 Å. Of the host's atoms, these have drawn apart: Se–Sn from 2.71 to 3.54 Å. The sheet bends by 0.3 Å across the cell.", "In HSE06 the level to the charge +2 lies well inside the valence band, and isn't listed.", "In HSE06 the level to the charge -2 lies well inside the conduction band, and isn't listed."], "host_values": {"lattice_constants_Å": {"HSE06": [3.823], "r²SCAN+rVV10": [3.815], "rev-vdW-DF2": [3.848]}, "bonds_in_HSE06_Å": {"Sn–Se": [2.7]}, "band_gap_eV": {"HSE06": 1.52, "screened hybrid": 2.36, "r²SCAN+rVV10": 1.1, "rev-vdW-DF2": 0.71, "r²SCAN+rVV10 with spin–orbit coupling": 1.08, "G₀W₀ from r²SCAN, on HSE06's structure": 2.19}, "valence_band_from_the_vacuum_eV": {"HSE06": -6.58, "screened hybrid": -7.05, "r²SCAN+rVV10": -6.34, "rev-vdW-DF2": -6.17, "r²SCAN+rVV10 with spin–orbit coupling": -6.29}, "static_screening_length_in_r²SCAN+rVV10_Å": 57.8, "carriers_trapped_by_the_perfect_sheet": {"about": "In the same cells and methods, the sheet with no defect was searched for a pair of holes or of electrons that traps itself, from joined atoms and broken bonds, and in HSE06 for a single carrier, from a few distortions. A positive depth means that they are lower trapped than in the band, and a negative one that the state is metastable. No barrier to trapping was calculated, and none of this was checked against a measurement.", "states": [{"carriers": "two holes", "structure_in_HSE06": "Of the host's atoms, these have drawn together: Se–Se from 3.82 to 2.39 Å. Of the host's atoms, these have drawn apart: Se–Sn from 2.70 to 3.85 Å (×2). The sheet bends by 0.2 Å across the cell.", "transition": "(+2/0)", "above_the_valence_band_eV": {"HSE06": -0.08, "screened hybrid": 0.24, "r²SCAN+rVV10": -0.44}}]}, "formation_energy_eV_per_formula_unit": {"HSE06": -1.22, "r²SCAN+rVV10": -1.11, "rev-vdW-DF2": -0.81}}, "formation_energy_when_neutral_eV": {"caution": "Some of these results are doubtful; see the notes after them.", "from fcc Cu and solid Se (P3_121)": {"HSE06": 2.29, "r²SCAN+rVV10": 2.7, "rev-vdW-DF2": 1.87}, "on the two limits": "They are lower bounds, since a guest's own compounds with the host's elements may form first, which can raise them by several eV.", "Sn-rich, with Cu from fcc Cu": {"HSE06": 1.68, "r²SCAN+rVV10": 2.15, "rev-vdW-DF2": 1.46}, "Se-rich, with Cu from fcc Cu": {"HSE06": 2.29, "r²SCAN+rVV10": 2.7, "rev-vdW-DF2": 1.87}, "notes_on_the_results": {"caution": ["A carrier spreads over the cell, so this value depends on the cell's size. In r²SCAN+rVV10 it moves by +0.28 eV from Γ to the zone's boundary. At the charge 0 the same atoms were 0.8 eV lower as another defect, in HSE06, which isn't counted."]}}, "charge_with_the_Fermi_level_at_mid_gap": {"HSE06": "+1", "screened hybrid": "+1", "r²SCAN+rVV10": "+1", "rev-vdW-DF2": "+1"}, "charges_stable_within_the_gap": {"HSE06": [1, 0], "screened hybrid": [1, 0, -1]}, "charge_transition_levels": [{"transition": "(+1/0)", "caution": "Some of these results are doubtful; see the notes after them.", "from_the_vacuum_eV": {"HSE06": -5.41, "screened hybrid": -5.43, "r²SCAN+rVV10": -5.56, "rev-vdW-DF2": -5.78, "r²SCAN+rVV10 with spin–orbit coupling": -5.55}, "above_the_valence_band_eV": {"HSE06": 1.17, "screened hybrid": 1.61, "r²SCAN+rVV10": 0.77, "rev-vdW-DF2": 0.4, "r²SCAN+rVV10 with spin–orbit coupling": 0.75}, "below_the_conduction_band_eV": {"HSE06": 0.35, "screened hybrid": 0.75, "r²SCAN+rVV10": 0.33, "rev-vdW-DF2": 0.32, "r²SCAN+rVV10 with spin–orbit coupling": 0.33}, "notes_on_the_results": {"caution": ["A carrier spreads over the cell, so this is a shallow, band-like level whose depth is mostly set by the cell's size, above all in the screened hybrid. In r²SCAN+rVV10 it moves by +0.20 eV from Γ to the zone's boundary. At the charge 0 the same atoms were 0.8 eV lower as another defect, in HSE06, which isn't counted."]}}, {"transition": "(0/-1)", "caution": "Some of these results are doubtful; see the notes after them.", "from_the_vacuum_eV": {"HSE06": -5.03, "screened hybrid": -5.1, "r²SCAN+rVV10": -5.04, "r²SCAN+rVV10 with spin–orbit coupling": -5.04}, "above_the_valence_band_eV": {"HSE06": 1.55, "screened hybrid": 1.95, "r²SCAN+rVV10": 1.29, "r²SCAN+rVV10 with spin–orbit coupling": 1.26}, "below_the_conduction_band_eV": {"HSE06": -0.03, "screened hybrid": 0.41, "r²SCAN+rVV10": -0.19, "r²SCAN+rVV10 with spin–orbit coupling": -0.18}, "notes_on_the_results": {"caution": ["A carrier spreads over the cell at one of the two charges, so this value depends on the cell's size. In r²SCAN+rVV10 it moves by -0.07 eV from Γ to the zone's boundary. At the charge -1, r²SCAN+rVV10 has another shape or spin than HSE06, and rev-vdW-DF2 starts from that. At the charge 0 the same atoms were 0.8 eV lower as another defect, in HSE06, which isn't counted."]}}], "agreement_of_the_methods": "HSE06, r²SCAN+rVV10 and rev-vdW-DF2 agree on the sign of the formation energy from the elements, and span 0.83 eV, or 31% of the largest. HSE06, screened hybrid, r²SCAN+rVV10 and rev-vdW-DF2 agree on its charge at mid-gap. From the vacuum, the 4 functionals' (+1/0) levels span 0.37 eV, or 24% of HSE06's gap. From the vacuum, the 3 functionals' (0/-1) levels span 0.07 eV, or 5% of HSE06's gap.", "states": [{"charge": 1, "method": "HSE06", "net_spin_μB": 0, "structure": "One Cu lies 1.36 Å from the sheet's middle plane, with 2 Se at 2.41 and 2.50 Å and 2 Sn at 2.73 Å. A site of Se is empty, and around it Sn–Sn is 4.14, 4.21 and 4.24 Å, against 3.82 Å in the perfect sheet. Of the host's atoms, these have drawn apart: Se–Sn from 2.70 to 3.16 Å and Se–Sn from 2.70 to 3.82 Å. The sheet bends by 0.5 Å across the cell.", "Bader_charges_e": ["Cu +0.27"], "one_electron_levels_in_the_gap_eV": {"HSE06": ["0.26: filled, 73% on Se, 19% on Sn, 8% on Cu"], "r²SCAN+rVV10 with spin–orbit coupling": ["0.18 (×2): filled"]}, "charge_correction_eV": 0.56, "nearest_atoms": ["Cu -0.49 0.62 1.19", "Sn 2.17 0.47 0.67", "Se -1.40 2.80 1.65", "Se -2.71 -0.50 0.93", "Sn -1.59 0.37 -1.29", "Se 0.48 1.75 -1.67", "Sn 0.60 -3.15 -0.59", "Sn 0.49 3.87 0.17", "Se -1.26 -3.82 1.12", "Se 2.35 2.96 1.89", "Se 2.41 -1.64 -1.50", "Se 4.31 -0.77 1.87", "Se 2.26 -4.01 1.40"], "next_states_found": [{"higher_by_eV": {"HSE06": 0.15}, "net_spin_μB": 0, "structure": "One Cu lies 0.06 Å inwards and 0.58 Å sideways from a site of Se, with 1 Se at 2.42 Å and 3 Sn at 2.63, 2.76 and 3.21 Å. Of the host's atoms, these have drawn apart: Se–Sn from 2.70 to 3.70 Å. The sheet bends by 0.3 Å across the cell."}, {"higher_by_eV": {"HSE06": 0.36}, "net_spin_μB": 0, "structure": "One Cu lies 0.09 Å inwards from a site of Se, with 3 Sn at 2.74 Å."}]}, {"charge": 0, "method": "HSE06", "net_spin_μB": 1, "structure": "One Sn lies 1.17 Å along the normal and 0.22 Å sideways from a site of Sn, with 4 Se at 2.52 (×2), 2.55 and 2.63 Å and 1 Cu at 2.74 Å. From it, that site's other neighbours are 1 Se at 3.83 Å. One Cu lies 1.23 Å from the sheet's middle plane, with 2 Se at 2.41 and 2.48 Å and 2 Sn at 2.71 and 2.74 Å. A site of Se is empty, and around it Sn–Sn is 4.12 Å, against 3.82 Å in the perfect sheet. Those two sites are 2.71 Å apart. Of the host's atoms, these have drawn apart: Se–Sn from 2.70 to 3.16 Å. The sheet bends by 0.5 Å across the cell.", "Bader_charges_e": ["Sn +1.26", "Cu +0.26"], "electrons_spread_over_the_cell": 1, "one_electron_levels_in_the_gap_eV": {"HSE06": ["0.25: up, filled, 72% on Se, 19% on Sn, 8% on Cu", "0.26: down, filled, 72% on Se, 19% on Sn, 8% on Cu"], "r²SCAN+rVV10 with spin–orbit coupling": ["0.18 (×2): filled"]}, "nearest_atoms": ["Sn -1.07 0.25 -1.33", "Cu 0.04 0.49 1.16", "Se -2.16 -0.61 0.90", "Sn 2.70 0.34 0.65", "Se -0.85 2.67 1.63", "Se 1.01 1.63 -1.69", "Se -3.02 1.69 -2.07", "Se -0.83 -2.10 -2.31", "Sn 1.13 -3.26 -0.60", "Sn 1.02 3.76 0.15", "Se -0.75 -3.96 1.10", "Sn -2.71 -2.97 -0.43", "Se 2.88 2.83 1.87", "Se 2.96 -1.75 -1.51", "Se 4.84 -0.88 1.86", "Se 2.79 -4.12 1.39", "Sn -2.73 3.73 -0.04", "Sn -4.80 0.47 -0.41", "Se -4.67 -1.78 -1.83"], "next_states_found": [{"higher_by_eV": {"HSE06": 0.05}, "net_spin_μB": 1, "structure": "One Sn lies 1.20 Å along the normal and 0.26 Å sideways from a site of Sn, with 4 Se at 2.53 (×3) and 2.65 Å and 1 Cu at 2.72 Å. From it, that site's other neighbours are 1 Se at 3.83 Å. One Cu lies 1.18 Å from the sheet's middle plane, with 2 Se at 2.43 and 2.49 Å and 2 Sn at 2.72 and 2.74 Å. A site of Se is empty, and around it Sn–Sn is 3.82 Å, against 3.82 Å in the perfect sheet. Those two sites are 2.71 Å apart. The sheet bends by 0.4 Å across the cell."}, {"higher_by_eV": {"HSE06": 0.07}, "net_spin_μB": 1, "structure": "One Cu lies 0.18 Å inwards and 0.58 Å sideways from a site of Se, with 1 Se at 2.44 Å and 3 Sn at 2.69, 2.71 and 2.78 Å. Of the host's atoms, these have drawn apart: Se–Sn from 2.70 to 3.66 Å. The sheet bends by 0.3 Å across the cell."}]}, {"charge": -1, "method": "HSE06", "net_spin_μB": 0, "structure": "One Sn lies 1.22 Å along the normal and 0.34 Å sideways from a site of Sn, with 4 Se at 2.51, 2.54 (×2) and 2.66 Å and 1 Cu at 2.71 Å. From it, that site's other neighbours are 1 Se at 3.86 Å. One Cu lies 1.07 Å from the sheet's middle plane, with 2 Se at 2.46 and 2.58 Å and 2 Sn at 2.71 and 2.75 Å. A site of Se is empty, and around it Sn–Sn is 3.52 Å, against 3.82 Å in the perfect sheet. Those two sites are 2.71 Å apart. Of the host's atoms, these have drawn apart: Se–Sn from 2.70 to 3.24 Å. The sheet bends by 0.4 Å across the cell.", "Bader_charges_e": ["Sn +1.26", "Cu +0.27"], "one_electron_levels_in_the_gap_eV": {"HSE06": ["0.39: filled, 72% on Se, 19% on Sn, 9% on Cu", "0.88: filled, 68% on Se, 29% on Sn"], "r²SCAN+rVV10 with spin–orbit coupling": ["0.12 (×2): filled", "0.89 (×2): filled"]}, "charge_correction_eV": 0.53, "nearest_atoms": ["Sn 0.77 0.89 -1.45", "Cu 0.33 -0.34 0.94", "Se 0.64 2.22 0.85", "Sn -1.17 -2.56 0.36", "Se 2.70 -0.61 1.54", "Se -1.27 1.96 -2.43", "Se 0.91 -1.62 -1.79", "Se 3.07 1.78 -2.07", "Sn -2.92 0.46 -0.08", "Sn 2.72 -2.78 0.06", "Sn -1.22 3.83 -0.43", "Se 1.02 -3.93 1.75", "Sn 2.77 3.89 -0.35", "Sn 4.60 0.48 -0.07", "Se -4.95 -0.54 1.61", "Se -3.13 -3.88 1.80", "Se -3.10 -1.90 -1.57", "Se -2.96 3.02 1.38", "Se 0.83 4.99 -1.80"], "next_states_found": [{"higher_by_eV": {"HSE06": 0.0}, "net_spin_μB": 0, "structure": "One Cu lies 0.33 Å inwards and 0.63 Å sideways from a site of Se, with 1 Se at 2.40 Å and 3 Sn at 2.63, 2.67 and 2.84 Å. Of the host's atoms, these have drawn apart: Se–Sn from 2.70 to 3.18 Å, Se–Sn from 2.70 to 3.45 Å and Se–Sn from 2.70 to 3.59 Å. The sheet bends by 0.4 Å across the cell."}]}], "lowest_neutral_shapes_of_the_search": [{"method": "r²SCAN+rVV10, roughly, in the small cell", "above_the_lowest_eV": 0.0, "net_spin_μB": 1, "structure": "One Cu lies 0.22 Å inwards and 0.63 Å sideways from a site of Se, with 1 Se at 2.44 Å and 3 Sn at 2.63, 2.67 and 2.69 Å. Of the host's atoms, these have drawn apart: Se–Sn from 2.71 to 3.57 Å. The sheet bends by 0.2 Å across the cell."}, {"method": "r²SCAN+rVV10, roughly, in the small cell", "above_the_lowest_eV": 0.1, "net_spin_μB": 1, "structure": "One Cu lies 0.25 Å inwards and 0.68 Å sideways from a site of Se, with 1 Se at 2.48 Å and 3 Sn at 2.65 (×2) and 2.71 Å. Of the host's atoms, these have drawn apart: Se–Sn from 2.71 to 3.30 Å. The sheet bends by 0.2 Å across the cell."}, {"method": "r²SCAN+rVV10, roughly, in the small cell", "above_the_lowest_eV": 0.12, "net_spin_μB": 1, "structure": "One Cu lies 0.30 Å inwards and 1.31 Å sideways from a site of Se, with 2 Se at 2.45 and 2.48 Å and 2 Sn at 2.62 and 2.68 Å. From it, that site's other neighbours are 1 Sn at 3.45 Å. Of the host's atoms, these have drawn apart: Se–Sn from 2.71 to 3.59 Å. The sheet bends by 0.3 Å across the cell."}, {"method": "r²SCAN+rVV10, roughly, in the small cell", "above_the_lowest_eV": 0.15, "net_spin_μB": 1, "structure": "One Cu lies 0.24 Å inwards and 0.30 Å sideways from a site of Se, with 3 Sn at 2.62 (×2) and 2.65 Å."}], "the_same_neutral_atoms_as_another_defect": {"lower_by_eV": {"HSE06": 0.83, "r²SCAN+rVV10": 1.03}, "method": "HSE06", "net_spin_μB": 1, "structure": "One Sn lies 1.13 Å along the normal and 0.55 Å sideways from a site of Sn, with 2 Se at 2.67 Å and 1 Cu at 2.73 Å. From it, that site's other neighbours are 3 Se at 3.41, 3.45 and 4.03 Å. One Cu lies 1.55 Å along the normal and 0.05 Å sideways from a site of Sn, with 3 Se at 2.34 Å and 1 Sn at 2.73 Å. A site of Se is empty, and around it Sn–Sn is 4.26 Å, against 3.82 Å in the perfect sheet. Those two sites are 2.70 Å apart. The sheet bends by 0.2 Å across the cell."}, "run_times": ["r²SCAN+rVV10 single point in our DFT code (36 atoms): 18 s on 4 vCPUs (AMD EPYC).", "r²SCAN+rVV10 rough relaxations of the search, up to eight in turn, in our DFT code, 18 runs (36 atoms): 98 to 1,628 s each on 4 vCPUs (AMD EPYC 9755).", "relaxations with a learned potential, and not DFT (36 atoms): 4 s on one shared H100.", "r²SCAN+rVV10 single point in our DFT code, 6 runs (108 atoms): 45 to 219 s each on 16 vCPUs (AMD EPYC, AMD EPYC 9755).", "r²SCAN+rVV10 relaxation in our DFT code, 19 runs (108 atoms): 241 to 1,085 s each on 16 vCPUs (AMD EPYC 9755).", "HSE06 single point in our DFT code (108 atoms): 14 s on one H200.", "HSE06 relaxation in our DFT code, 19 runs (108 atoms): 15 to 39 s each on one H100.", "r²SCAN+rVV10 search for a lower electronic state in our DFT code, 8 runs (108 atoms): 351 to 732 s each on 16 vCPUs (AMD EPYC 9755, Intel Xeon 6975P-C).", "HSE06 search for a lower electronic state in our DFT code, 8 runs (108 atoms): 36 to 49 s each on one H100.", "screened hybrid single point in our DFT code (108 atoms): 36 s on one H200.", "screened hybrid single point with a search for a lower electronic state in our DFT code, 5 runs (108 atoms): 52 to 129 s each on one H100.", "rev-vdW-DF2 single point in our DFT code (108 atoms): 47 s on 16 vCPUs (AMD EPYC).", "rev-vdW-DF2 relaxation with a search for a lower electronic state in our DFT code, 5 runs (108 atoms): 247 to 878 s each on 16 vCPUs (AMD EPYC 9755).", "r²SCAN+rVV10 spin–orbit single point in our DFT code (108 atoms): 14 s on one H200.", "r²SCAN+rVV10 spin–orbit single point with a search for a lower electronic state in our DFT code, 4 runs (108 atoms): 23 to 46 s each on one H100."]}